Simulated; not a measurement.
{"material": "Pd8In2Se", "space_group": "P4/mmm (123)", "method": "Plane-wave PAW DFT in our DFT code, on a perfect, fully ordered crystal, which may really be disordered, or stable only at another pressure or temperature. The main method, r²SCAN, relaxed it at 0 K within its space group, and searched its primitive cell for a lower electronic or magnetic state. Its Fermi surface is in r²SCAN, PBEsol, LAK (the meta-GGA of Lebeda, Aschebrock and Kümmel), HSE06 and r²SCAN with spin–orbit coupling, all from that structure and any moments, with no further search. Spin–orbit coupling is left out unless it's named. The interpolated bands were cut into sheets at a row of energies, for a thermal mean at 295 K, and Chambers's formula was summed over the electrons' semiclassical orbits on them, without magnetic breakdown. Except in any section on phonons, the scattering isn't calculated. Every state is assumed to have either the same mean free path λ or the same relaxation time, whose size then cancels from the weak-field Hall coefficient. In r²SCAN and LAK the sheets are the program's coarser ones, since the run with the usual ones failed. The Hall tensors for assumed scattering in r²SCAN and LAK, at 295 K, and any bands' parts of them, come instead from further runs, in which our own code summed the weak-field limit of Chambers's formula over the sheets' triangles, with no orbits. Those sheets were cut at the usual accuracy, though in r²SCAN and LAK without the program's optional refinement.", "definitions": "The Hall tensor R is that of E = (R B) × J, and is negative for electrons. Its mean is a third of its trace. The Hall density is 1/|eR|, from that mean, and counts the carriers only for a single round pocket. ρλ is the resistivity times an equal path, and its mean is that of the mean conductivity. The Hall mobility is the size of the mean R over the mean resistivity, so in an anisotropic metal it mixes directions. It's left out where the anisotropy is extreme, or puts it above the mobility for every choice of axes. The ballistic conductance is per area of the named plane. x lies along a, y in the plane of a and b, and z at right angles to both.", "tests": "Our tests, as shares of a Hall tensor's largest component (or of 0.5e-10 m³/C, if that is more), for assumed scattering: in the main method, finer meshes and sheets moved about 4,000 metals' tensors at 0 K by a median 0.3%, about one in 100 by over 10%, and the worst by 56%. Our own sum over the triangles stands in for the orbits where the usual sheets failed, where ρλ differs over tenfold between directions, or where the tensors at 0 and 295 K lie very far apart. In PBEsol, VASP with BoltzTraP2 repeated 131 cells of up to 8 atoms within a median 2.5% for equal paths and 5% for equal times, though a tenth were over about 20% off, and the worst 73%. The finer settings moved the mean transverse magnetoresistance at 100 T nm by a median 0.3% of itself and up to 20%, where it's over 0.001%. HSE06's k-mesh is twice as coarse as the others', and neither it nor the phonons' meshes were tested.", "lab_check": "Our Hall coefficients missed their lab check, which was fixed beforehand for equal paths. In 15 nonmagnetic compounds at room temperature, two of them silicides and none an aluminide, the main method's differed from the measured ones by a median 59%, with one sign wrong, and 5 of 14 elements' signs were wrong too. For equal times the compounds' differed by 57%, with no sign wrong. With the phonons' own scattering they differed by 39%, with no sign wrong, in the 14 that gave a value. Most of the measurements are of films or were read off figures, and three doubtful ones were left out. Other studies of three of our worst misses, which we looked for only afterwards, differ from those used by up to tenfold and lie nearer to ours, so these figures may overstate our errors up to twofold.", "with_the_phonons'_scattering": "Its phonons weren't calculated, so its stability is unchecked too.", "Hall_coefficient_at_295_K_for_assumed_scattering_1e-10_m3_C": {"r²SCAN": {"equal_mean_free_paths": {"field along a": 4.86, "field along c": 5.6, "mean": 5.11}, "equal_relaxation_times": {"field along a": 1.01, "field along c": 3.38, "mean": 1.8}}, "PBEsol": {"equal_mean_free_paths": {"field along a": 6.74, "field along c": 6.54, "mean": 6.67}, "equal_relaxation_times": {"field along a": 2.99, "field along c": 4.97, "mean": 3.65}}, "LAK": {"equal_mean_free_paths": {"field along a": 4.07, "field along c": 0.709, "mean": 2.95}, "equal_relaxation_times": {"field along a": 0.192, "field along c": 1.17, "mean": 0.518}}, "HSE06": {"equal_mean_free_paths": {"field along a": 4.9, "field along c": 3.37, "mean": 4.39}, "equal_relaxation_times": {"field along a": 1.37, "field along c": 2.77, "mean": 1.84}}, "r²SCAN with spin–orbit coupling": {"equal_mean_free_paths": {"field along a": 4.96, "field along c": 5.56, "mean": 5.16}, "equal_relaxation_times": {"field along a": 1.29, "field along c": 3.06, "mean": 1.88}}}, "its_mean_for_equal_paths": {"sign": "All 5 methods with a value have it positive, though they share that assumption.", "range_across_methods_1e-10_m3_C": 3.72, "as_percent_of_their_mean_size": 77.0}, "from_that_mean": {"r²SCAN": {"sign": "as of holes", "Hall_density_1e22_per_cm3": 1.22, "Hall_density_per_atom": 0.199, "Hall_mobility_for_each_nm_of_path_cm2_V_s": 1.81}, "PBEsol": {"sign": "as of holes", "Hall_density_1e22_per_cm3": 0.935, "Hall_density_per_atom": 0.152, "Hall_mobility_for_each_nm_of_path_cm2_V_s": 2.14}, "LAK": {"sign": "as of holes", "Hall_density_1e22_per_cm3": 2.12, "Hall_density_per_atom": 0.345, "Hall_mobility_for_each_nm_of_path_cm2_V_s": 1.19}, "HSE06": {"sign": "as of holes", "Hall_density_1e22_per_cm3": 1.42, "Hall_density_per_atom": 0.232, "Hall_mobility_for_each_nm_of_path_cm2_V_s": 1.67}, "r²SCAN with spin–orbit coupling": {"sign": "as of holes", "Hall_density_1e22_per_cm3": 1.21, "Hall_density_per_atom": 0.197, "Hall_mobility_for_each_nm_of_path_cm2_V_s": 1.77}}, "by_band_in_r²SCAN_for_equal_paths": {"about": "The bands near the Fermi level, upwards in energy, but for those with next to no part. Two that a screw axis sticks together on a face of the zone count as one.", "bands": [{"percent_of_the_conductivity": 1.8, "part_of_the_mean_Hall_coefficient_1e-10_m3_C": 1.65}, {"percent_of_the_conductivity": 61.4, "part_of_the_mean_Hall_coefficient_1e-10_m3_C": 5.39}, {"percent_of_the_conductivity": 35.3, "part_of_the_mean_Hall_coefficient_1e-10_m3_C": -0.952}, {"percent_of_the_conductivity": 1.4, "part_of_the_mean_Hall_coefficient_1e-10_m3_C": -0.971}, {"percent_of_the_conductivity": 0.0, "part_of_the_mean_Hall_coefficient_1e-10_m3_C": -0.008}]}, "magnetoresistance": {"about": "The rise of the resistivity in a field, in % and to no finer than 0.001, for equal paths. It depends only on the field times the path. A mean is over fields and currents along x, y and z. These values have no lab check.", "transverse_mean": {"r²SCAN": {"100 T nm": 1.9, "1000 T nm": 45.0}, "PBEsol": {"100 T nm": 1.6, "1000 T nm": 41.0}, "LAK": {"100 T nm": 2.2, "1000 T nm": 51.0}, "HSE06": {"100 T nm": 2.3, "1000 T nm": 54.0}, "r²SCAN with spin–orbit coupling": {"100 T nm": 1.8, "1000 T nm": 44.0}}, "longitudinal_mean": {"r²SCAN": {"100 T nm": 0.69, "1000 T nm": 16.0}, "PBEsol": {"100 T nm": 0.7, "1000 T nm": 17.0}, "LAK": {"100 T nm": 0.66, "1000 T nm": 13.0}, "HSE06": {"100 T nm": 0.67, "1000 T nm": 14.0}, "r²SCAN with spin–orbit coupling": {"100 T nm": 0.57, "1000 T nm": 14.0}}, "in_r²SCAN_at_100_T_nm": {"field along x": {"current along x": 0.61, "current along y": 1.2, "current along z": 1.9}, "field along y": {"current along x": 1.2, "current along y": 0.61, "current along z": 1.9}, "field along z": {"current along x": 2.4, "current along y": 2.4, "current along z": 0.86}}}, "Fermi_surface": {"r²SCAN": {"rho_lambda_1e-16_ohm_m2": {"along a": 24.8, "along c": 39.0, "mean": 28.2}, "mean_speed_1e5_m_s": 5.03, "ballistic_conductance_1e15_S_m2": {"(001)": 0.188, "(100)": 0.285, "(110)": 0.28, "(101)": 0.28, "(111)": 0.281}}, "PBEsol": {"rho_lambda_1e-16_ohm_m2": {"along a": 27.9, "along c": 40.9, "mean": 31.2}, "mean_speed_1e5_m_s": 4.75, "ballistic_conductance_1e15_S_m2": {"(001)": 0.178, "(100)": 0.258, "(110)": 0.249, "(101)": 0.254, "(111)": 0.25}}, "LAK": {"rho_lambda_1e-16_ohm_m2": {"along a": 21.4, "along c": 36.0, "mean": 24.7}, "mean_speed_1e5_m_s": 5.22, "ballistic_conductance_1e15_S_m2": {"(001)": 0.202, "(100)": 0.329, "(110)": 0.323, "(101)": 0.322, "(111)": 0.323}}, "HSE06": {"rho_lambda_1e-16_ohm_m2": {"along a": 22.9, "along c": 37.7, "mean": 26.3}, "mean_speed_1e5_m_s": 5.92, "ballistic_conductance_1e15_S_m2": {"(001)": 0.195, "(100)": 0.307, "(110)": 0.304, "(101)": 0.302, "(111)": 0.304}}, "r²SCAN with spin–orbit coupling": {"rho_lambda_1e-16_ohm_m2": {"along a": 25.7, "along c": 39.9, "mean": 29.1}, "mean_speed_1e5_m_s": 4.93, "ballistic_conductance_1e15_S_m2": {"(001)": 0.181, "(100)": 0.274, "(110)": 0.273, "(101)": 0.269, "(111)": 0.274}}}, "at_0_K": {"Hall_coefficient_1e-10_m3_C": {"r²SCAN": {"equal_mean_free_paths": {"field along a": 4.82, "field along c": 6.53, "mean": 5.39}, "equal_relaxation_times": {"field along a": 0.534, "field along c": 3.5, "mean": 1.52}}}, "largest_change_of_a_component_with_finer_meshes_and_sheets_in_r²SCAN": {"equal_mean_free_paths": {"1e-10_m3_C": 0.007, "percent_of_the_largest_component": 0.1}, "equal_relaxation_times": {"1e-10_m3_C": 0.022, "percent_of_the_largest_component": 0.6}}}, "copper_calculated_likewise": {"Hall_coefficient_at_295_K_1e-10_m3_C": {"with_the_phonons'_scattering": {"r²SCAN": -0.399, "PBEsol": -0.389, "RPBE": -0.477}, "equal_mean_free_paths": {"r²SCAN": -0.357, "PBEsol": -0.358, "LAK": -0.35, "HSE06": -0.375}, "equal_relaxation_times": {"r²SCAN": -0.452, "PBEsol": -0.453, "LAK": -0.444, "HSE06": -0.472}}, "transverse_magnetoresistance_at_100_T_nm_percent": {"r²SCAN": 0.027, "PBEsol": 0.027, "LAK": 0.027, "HSE06": 0.028}}, "structure_in_r²SCAN": {"conventional_cell": {"lengths_A": [4.0291, 4.0291, 11.0413], "angles_deg": [90.0, 90.0, 90.0]}, "primitive_vectors_A": [[4.0291, 0.0, 0.0], [0.0, 4.0291, 0.0], [0.0, 0.0, 11.0413]], "fractional_sites": [["Pd", 0.0, 0.5, 0.5], ["Pd", 0.5, 0.0, 0.5], ["Pd", 0.0, 0.0, 0.3203], ["Pd", 0.0, 0.0, 0.6797], ["Pd", 0.0, 0.5, 0.1413], ["Pd", 0.5, 0.0, 0.1413], ["Pd", 0.0, 0.5, 0.8587], ["Pd", 0.5, 0.0, 0.8587], ["In", 0.5, 0.5, 0.3231], ["In", 0.5, 0.5, 0.6769], ["Se", 0.0, 0.0, 0.0]]}, "run_times": ["r²SCAN relaxation of the crystal, with a search for lower electronic states, in our DFT code (11 atoms): 103 s on 32 vCPUs (AMD EPYC).", "r²SCAN Fermi sheets at 295 K, with their orbits in a magnetic field, in our DFT code, in which at least one calculation stopped for want of memory: 66 s on 16 vCPUs (AMD EPYC).", "r²SCAN Fermi sheets at 295 K, with their orbits in a magnetic field, in our DFT code (11 atoms): 66 s on 16 vCPUs (Intel Xeon).", "r²SCAN Fermi sheets at 0 K, with their orbits in a magnetic field, in our DFT code, 2 runs (11 atoms): 22 to 83 s each on 16 vCPUs (AMD EPYC, Intel Xeon).", "PBEsol Fermi sheets at 295 K, with their orbits in a magnetic field, in our DFT code (11 atoms): 277 s on 16 vCPUs (Intel Xeon).", "LAK Fermi sheets at 295 K, with their orbits in a magnetic field, in our DFT code, in which at least one calculation stopped for want of memory: 48 s on 16 vCPUs (AMD EPYC).", "LAK Fermi sheets at 295 K, with their orbits in a magnetic field, in our DFT code (11 atoms): 95 s on 16 vCPUs (Intel Xeon).", "HSE06 Fermi sheets at 295 K, with their orbits in a magnetic field, in our DFT code (11 atoms): 279 s on 16 vCPUs (Intel Xeon).", "r²SCAN with spin–orbit coupling Fermi sheets at 295 K, with their orbits in a magnetic field, in our DFT code (11 atoms): 229 s on 16 vCPUs (AMD EPYC).", "r²SCAN Fermi sheets at 295 K, for the sum over their triangles, in our DFT code (11 atoms): 29 s on 16 vCPUs (AMD EPYC).", "LAK Fermi sheets at 295 K, for the sum over their triangles, in our DFT code (11 atoms): 60 s on 16 vCPUs (AMD EPYC)."]}